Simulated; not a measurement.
{"formula": "CdSe", "space_group": "P6_3mc", "property": "a dopant's or impurity's charge states, levels and formation energy", "of": {"defect": "Li on Cd's site"}, "series": ["Guests on Cd's site in CdSe (P6_3mc)", "Li on Cd's site in different crystals"], "results": {"r²SCAN+rVV10": {"method": {"name": "r²SCAN+rVV10 supercell at one k-point, searched from several starting structures in PBEsol, corrected for its size, and set against HSE06's band edges, with the energies of the states that are stable or nearly so from a larger supercell of 96 atoms at four k-points", "program": "VASP 6.6.1 for the supercells and the alignment of the band edges, and our DFT code for the host's permittivities, gap in HSE06 and competing phases, with our own scripts for the search, the relaxations and the size correction", "known_error": "As it's run here, 23 levels of single acceptors were 0.20 eV from measured ones on average, or 48% of their mean depth, and mostly too deep. It gave no value for 1 more, which may be the harder ones. The tests of the method as it's run here weren't blind: the calculation, and our rules for which values count, were refined after results on those cases had been seen, though nothing was fitted to them. With earlier builds and no larger supercell, a blind test missed our pass mark on 15 acceptors, whose depths were 0.20 eV from measured ones on average (75% of the mean depth), and mostly too large. Formation energies were checked only for 8 interstitial 3d metals in Si, and were 0.43 eV (16%) from measured ones on average, and mostly too low.", "formation_energies": "They are VASP's, all raised by 0.06 eV, which is our DFT code's difference from it on single points at a charge of −1, each with its own elements. That is because VASP's PAW files here are lighter."}, "values": {"host_band_gap_in_HSE06_eV": 1.58, "stable_charges": [0, -1], "transition_levels": [{"charges": "0/-1", "rests_on": "a hydrogen-like model with r²SCAN's band mass", "above_valence_band_eV": 0.1, "below_conduction_band_eV": 1.49, "kind": "shallow acceptor"}], "formation_energy_with_fermi_level_at_valence_band_top_eV": {"+1": 1.27, "0": 1.14, "-1": 1.24}, "formation_energy_with_fermi_level_in_mid_gap_eV": 0.45, "growth_for_these_energies": {"favours_the_defect": "most", "chemical_potentials_from_elements_at_0_K_eV": {"Li": -2.13, "Cd": -1.45}, "in_equilibrium_with": ["elemental Se", "solid Li₂Se from the Materials Project"]}}, "bader_charges": {"method": "Bader's partition of r²SCAN+rVV10's density in our DFT code, on VASP's structures and spins, in units of e. They are usually much smaller than formal charges.", "by_the_cell's_charge": {"−1": {"guest": 0.88, "atom_that_it_replaces": 0.82, "nearest_neighbours": [{"element": "Se", "count": 4, "mean_charge": -0.93, "in_the_perfect_crystal": -0.82}]}}}, "second_code": {"method": "Our DFT code repeated the stable states in r²SCAN+rVV10 as single points on VASP's structures and spins, with its own PAW files and its own energies of the elements. It then searched each for a lower electronic state, with the spin free and the atoms held. The structures, the band edges, any change in a larger supercell and any hydrogen-like estimate are taken from the first calculation, so those aren't checked.", "formation_energy_from_the_elements_in_mid_gap": {"VASP_eV": -0.29, "dft_eV": -0.23, "difference_as_percent": 19.9}, "search_by_charge": {"−1": "It found no state more than 0.05 eV lower."}}}, "HSE06": {"method": {"name": "HSE06 supercell at one k-point, with the atoms relaxed from where r²SCAN+rVV10 left them after a search in PBEsol, and corrected for its size, with r²SCAN+rVV10's changes of energy in a larger supercell of 96 atoms at four k-points", "program": "Our DFT code, after the semilocal runs in VASP 6.6.1, with our own scripts for the search, the relaxations and the size correction", "known_error": "As it's run here, 22 levels of single acceptors were 0.12 eV from measured ones on average, or 29% of their mean depth. It gave no value for 2 more, which may be the harder ones. The tests of the method as it's run here weren't blind: the calculation, and our rules for which values count, were refined after results on those cases had been seen, though nothing was fitted to them."}, "values": {"host_band_gap_eV": 1.58, "stable_charges": [1, -1], "further_charges_may_be_stable": true, "transition_levels": [{"charges": "+1/-1", "above_valence_band_eV": 0.14, "below_conduction_band_eV": 1.44}]}}, "DD-RSH-CAM": {"method": {"name": "DD-RSH-CAM supercell at one k-point, with the atoms relaxed from where r²SCAN+rVV10 left them after a search in PBEsol, and corrected for its size, with r²SCAN+rVV10's changes of energy in a larger supercell of 96 atoms at four k-points", "program": "Our DFT code, after the semilocal runs in VASP 6.6.1, with our own scripts for the search, the relaxations and the size correction", "known_error": "As it's run here, 20 levels of single acceptors were 0.53 eV from measured ones on average, or 122% of their mean depth, and mostly too deep. We count that as a miss. It gave no value for 4 more, which may be the harder ones. The tests of the method as it's run here weren't blind: the calculation, and our rules for which values count, were refined after results on those cases had been seen, though nothing was fitted to them."}, "values": {"host_band_gap_eV": 2.1, "stable_charges": [1, -1], "further_charges_may_be_stable": true, "transition_levels": [{"charges": "+1/-1", "above_valence_band_eV": 0.38, "below_conduction_band_eV": 1.72}]}}}, "agreement": "The functionals r²SCAN+rVV10, HSE06 and DD-RSH-CAM agree that this defect can turn negative (an acceptor level), but not on whether it can also turn positive (a donor level): in r²SCAN+rVV10 it is stable at a charge of 0 and −1; in HSE06 and DD-RSH-CAM at +1 and −1. A level counts here however deep it is, and needn't dope the crystal. Further charges may be stable in HSE06 and DD-RSH-CAM. The one level that can be compared is (+1/−1): HSE06 and DD-RSH-CAM put it 9% and 18% of the way up their gaps, and differ by 9% of the gap. These results aren't independent: the hybrids start from r²SCAN+rVV10's structures and spins, or from each other's, and try no other charge, and r²SCAN+rVV10 takes HSE06's band edges.", "formation_energy_from_the_elements_in_mid_gap": {"about": "The guest comes from its element at 0 K, and any atom that it replaces returns to its own, so no compound limits their chemical potentials. The Fermi level is in the middle of HSE06's gap, and each method has its own lowest charge there. The elements have r²SCAN's structures and magnetic orders in each method, but for weak moments and moves worth under 0.05 eV, and any change that r²SCAN found in a larger supercell is added in each. Unless it's noted otherwise, the r²SCAN and rev-vdW-DF2 values are VASP's, shifted by our DFT code's difference from it on single points in r²SCAN. The HSE06 value comes from the same code and supercells as its levels, with no dispersion forces. The rev-vdW-DF2 value comes from single points in VASP on r²SCAN's structures and spins, at each charge within 0.5 eV of the lowest in r²SCAN. HSE06's and rev-vdW-DF2's formation energies haven't been checked against measurements.", "r²SCAN+rVV10": {"program": "VASP, shifted towards our DFT code", "charge": -1, "energy_eV": -0.23}, "HSE06": {"program": "our DFT code", "charge": -1, "energy_eV": -0.13, "by_charge_with_fermi_level_at_valence_band_top_eV": {"+1": 0.38, "−1": 0.66}}, "rev-vdW-DF2": {"program": "VASP, shifted towards our DFT code", "charge": -1, "energy_eV": -0.37}, "agreement": {"on_the_sign": "they agree", "spread_eV": 0.24, "spread_as_percent_of_the_mean_size": 99}}, "explaining_quantities": {"about": "These are for the first supercell, and the charges that came out stable, except those whose energy is only an estimate. Each functional relaxes from the last one's structure, and stops once it's predicted to gain under 8 meV more (16 in r²SCAN, after its first step), so distances may be a few hundredths of an Å off its own minimum, or still the last one's. One k-point can split bonds that should be equal, by as much as 6% for a soft centre in a narrow gap, and so a splitting of that size doesn't show a real distortion. A guest's move off its site may be false too. Orbitals are Kohn–Sham ones at the supercell's one k-point, which misses the band edges, and count from that functional's own valence-band top with no correction for the cell's charge, so they aren't transition levels. The nearest atoms needn't all be bonded.", "host_band_edges_on_r²SCAN+rVV10's_structure_with_the_mean_potentials_aligned": {"r²SCAN+rVV10": {"valence_band_top_eV": 0.0, "conduction_band_bottom_eV": 1.07}, "HSE06": {"valence_band_top_eV": -0.29, "conduction_band_bottom_eV": 1.3}}, "host_static_permittivity_in_r²SCAN_principal_values": [9.4, 9.4, 9.9], "r²SCAN+rVV10": {"moments_and_shares": "within VASP's atomic spheres", "nearest_atoms_of_the_replaced_atom_Å": {"Se": [2.64, 2.64, 2.64, 2.65]}, "by_charge": {"-1": {"no_atom_moved_in_this_functional": true, "nearest_atoms_Å": {"Se": [2.53, 2.54, 2.54, 2.54]}, "guest_off_its_site_Å": 0.02, "largest_move_of_a_host_atom_Å": 0.11, "the_cell's_moment_μB": 0, "highest_filled_orbital": {"eV": -0.1, "percent_on_the_guest": 0}, "lowest_empty_orbital": {"eV": 2.24, "percent_on_the_guest": 0}}}}, "HSE06": {"moments_and_shares": "Hirshfeld's and Voronoi's, in our DFT code", "nearest_atoms_of_the_replaced_atom_Å": {"Se": [2.64, 2.64, 2.64, 2.65]}, "by_charge": {"+1": {"nearest_atoms_Å": {"Se": [2.41, 2.41, 2.53, 2.56]}, "guest_off_its_site_Å": 0.49, "largest_move_of_a_host_atom_Å": 1.0, "the_cell's_moment_μB": 0, "highest_filled_orbital": {"eV": -0.24, "percent_on_the_guest": 0}, "lowest_empty_orbital": {"eV": 2.34, "percent_on_the_guest": 1}}, "-1": {"no_atom_moved_in_this_functional": true, "nearest_atoms_Å": {"Se": [2.53, 2.54, 2.54, 2.54]}, "guest_off_its_site_Å": 0.02, "largest_move_of_a_host_atom_Å": 0.11, "the_cell's_moment_μB": 0, "highest_filled_orbital": {"eV": -0.12, "percent_on_the_guest": 1}, "lowest_empty_orbital": {"eV": 2.76, "percent_on_the_guest": 1}}}}, "DD-RSH-CAM": {"moments_and_shares": "Hirshfeld's and Voronoi's, in our DFT code", "nearest_atoms_of_the_replaced_atom_Å": {"Se": [2.64, 2.64, 2.64, 2.65]}, "by_charge": {"+1": {"nearest_atoms_Å": {"Se": [2.4, 2.41, 2.53, 2.55]}, "guest_off_its_site_Å": 0.5, "largest_move_of_a_host_atom_Å": 1.0, "the_cell's_moment_μB": 0, "highest_filled_orbital": {"eV": -0.24, "percent_on_the_guest": 0}, "lowest_empty_orbital": {"eV": 2.82, "percent_on_the_guest": 1}}, "-1": {"nearest_atoms_Å": {"Se": [2.52, 2.53, 2.53, 2.53]}, "guest_off_its_site_Å": 0.02, "largest_move_of_a_host_atom_Å": 0.12, "the_cell's_moment_μB": 0, "highest_filled_orbital": {"eV": -0.12, "percent_on_the_guest": 1}, "lowest_empty_orbital": {"eV": 3.29, "percent_on_the_guest": 1}}}}}, "structure": {"host": {"relaxed_in": "r²SCAN+rVV10", "relaxed_by": "our DFT code", "cell": {"a": 4.316, "c": 7.043}, "sites": [["Cd", "2b", "1/3", "2/3", 0], ["Se", "2b", "1/3", "2/3", 0.3757]], "starting_structure": "a measured one from the Crystallography Open Database"}, "defect_in_r²SCAN+rVV10": {"supercell_vectors_Å": [[8.633, 0.0, -7.043], [-4.316, 7.476, -7.043], [4.316, 7.476, 7.043]], "the_16_nearest_atoms_from_the_guest_by_charge_Å": {"-1": [["Se", 0.0, 2.38, -0.86], ["Se", -2.07, -1.2, -0.85], ["Se", 2.07, -1.21, -0.85], ["Se", 0.01, -0.01, 2.54], ["Cd", -2.1, -1.21, 3.49], ["Cd", 2.1, 3.7, -0.03], ["Cd", -2.11, 3.7, -0.04], ["Cd", 4.26, -0.05, -0.04], ["Cd", 0.02, 2.43, 3.5], ["Cd", -2.16, -3.68, -0.04], ["Cd", -4.27, -0.05, -0.04], ["Cd", 2.11, -1.23, 3.5], ["Cd", 0.0, 2.49, -3.47], ["Cd", -2.15, -1.26, -3.47], ["Cd", 2.16, -3.69, -0.04], ["Cd", 2.17, -1.25, -3.47]]}}}, "notes": {"on all the methods": ["Charges from +1 to −1 were calculated, in a supercell of 48 atoms whose images lie 11.1 Å apart. There, at one mean-value k-point, away from Γ, VASP relaxed 29 defect structures with PBEsol, and then, with r²SCAN+rVV10, the best at each charge that the defect held. A relaxation stops, often at its first step in the second functional, once it is predicted to gain under 4 meV more in the first or 8 meV in the second (16 after its first step), and that gain is counted. One that runs out of steps may have up to 50 meV left. The size correction (after Kumagai and Oba) uses a static permittivity of 9.4 to 10.0 by axis. Of the structures in PBEsol, 16 began from random distortions, at charges of +1 and −1, and twelve of these came to no usable end. Where PBEsol left other forms near the best there, the lowest few were relaxed in r²SCAN+rVV10 too. Last, one in PBEsol began from the best structure of a nearby charge. That stage found no clearly lower state that is counted.", "Only the nearest neighbours are listed, so longer bonds may be left out.", "Every value leaves out spin–orbit coupling, which in r²SCAN+rVV10 narrows the host's gap by 0.12 eV (11%).", "The host was relaxed with its symmetry kept. On a coarser k-mesh that both codes took, VASP's gap with the supercell's PAW files differs from our DFT code's in HSE06 by −0.005 eV (−0.3%), and in DD-RSH-CAM by +0.011 eV (+0.5%).", "DD-RSH-CAM's share of exact exchange comes from the electronic permittivity in r²SCAN, and wasn't made self-consistent. Fitted to the screening in the random-phase approximation on r²SCAN's bands, its inverse range is 1.19 Å⁻¹.", "The search can still miss a lower structure. In 91 settled defects of a random sample, twelve further random starting structures at each charge that they held lowered the least energy at some Fermi level by over 0.1 eV in 11, in r²SCAN's first supercell. The median of those falls was 0.4 eV (17% of the gap), and the largest 1.9 eV. Counting unstable charges too, 27 of 424 states fell by over 0.1 eV. This record's values include no such further random structures.", "To scale any error here, 0.1 eV is 6.3% of this crystal's gap in HSE06. The tests and other runs of ours that the methods' notes cite mostly used earlier builds of the programs."], "on r²SCAN+rVV10": ["Aligned by the mean electrostatic potential, HSE06's valence-band top lies 0.29 eV below r²SCAN+rVV10's, and its conduction-band bottom 0.22 eV above r²SCAN+rVV10's, whose gap is 1.07 eV with the supercell's settings. Unless it is said below, a deep level stays put while those edges move, so its depth changes by that edge's shift.", "With r²SCAN+rVV10, VASP also relaxed the states that are stable or nearly so in a larger supercell, of 96 atoms whose images lie 14.1 Å apart, and corrected them likewise. That changed their energies by +0.07 eV at +1 and −0.01 eV at −1. In that cell they and the perfect crystal were last relaxed with four k-points in place of one, which by itself changed their energies by up to 0.01 eV. The results include those changes, while the structures are the first cell's. Any other charge takes the change of the nearest one that was repeated. Counting from the valence-band top, the first cell alone gave (0/−1) shallow, about 0.095 eV from the valence-band top by a hydrogen-like model.", "The level (0/−1) is shallow: no deeper state of its hole was found by a search that began in PBEsol, and a hydrogen-like model with a calculated band mass of 0.64 free-electron masses binds it by roughly 0.095 eV. No positive state was found to be stable in the gap (though the crossing (+1/−1) lies only 0.02 eV inside the valence band).", "At a charge of −1, it has 4 Se at 2.54 Å, where Cd had 4 Se at 2.64 Å.", "At a charge of +1 it or the atoms near it can rearrange, but the best such structure that was found misses being stable by 0.13 eV where it comes nearest: it has 4 Se at 2.41 to 2.56 Å, where Cd had 4 Se at 2.64 Å, and lies 0.5 Å off the site, and 2 Se atoms have moved 1.0 Å off their sites, and two Se have formed a bond of 2.42 Å.", "With the Fermi level less than 0.35 eV below the conduction-band bottom its energy is below zero, so it would form until it had pushed the Fermi level back.", "The chemical potentials rest on energies at 0 K in r²SCAN+rVV10, by our DFT code, of the elements, the host and any competing phases, each relaxed within its symmetry and searched for lower magnetic states in small cells. Those phases were picked from lists of known and predicted crystals by earlier calculations and learned potentials' estimates, so one may have been missed. Unmeasured cells that seem to be only the host with a little of the guest weren't counted."], "on HSE06": ["Our DFT code then relaxed the perfect cell and three of the defect's structures in HSE06, on the same lattice but without dispersion forces. The perfect cell's atoms hardly moved. The valence-band top and the gap of 1.58 eV are HSE06's by our DFT code for the crystal's own cell, whose atoms were relaxed likewise, but on a k-mesh and with its symmetry kept. That hardly changed the gap.", "At each structure's end our DFT code searched for a lower electronic state, with the net spin free. The atoms were held in that search, so it can miss a state that is lower only once they have moved. For the states that count it found none more than 0.03 eV lower.", "With r²SCAN+rVV10, VASP also relaxed the states that are stable or nearly so in a larger supercell, of 96 atoms whose images lie 14.1 Å apart, and corrected them likewise. That changed their energies by +0.07 eV at +1 and −0.01 eV at −1. In that cell they and the perfect crystal were last relaxed with four k-points in place of one, which by itself changed their energies by up to 0.01 eV. HSE06 wasn't run in that cell, and its energies at those charges are given the same changes. Any other charge takes the change of the nearest one that was repeated.", "As the Fermi level rises through the gap, the defect's charge goes from +1 to −1. (+1/−1) lies 0.14 eV above the valence-band top and 1.44 eV below the conduction-band bottom. It takes more than one electron at once, but there the charge 0 lies 0.04 eV higher by a hydrogen-like estimate, so near that a negative U isn't shown.", "Counting from the valence-band top, the study from r²SCAN+rVV10's energies, in the same gap, has (0/−1) shallow, about 0.095 eV from the valence-band top by a hydrogen-like model.", "At a charge of −1, it has 4 Se at 2.54 Å, where Cd had 4 Se at 2.64 Å. At a charge of +1, it has 4 Se at 2.41 to 2.56 Å, where Cd had 4 Se at 2.64 Å, and lies 0.5 Å off the site, and 2 Se atoms have moved 1.0 Å off their sites, and two Se have formed a bond of 2.39 Å.", "In HSE06 some of the charge is in a band at a charge of 0, so that state is left out.", "The defect's own relaxation in HSE06 gained 0.01 eV at +1 and 0.00 eV at −1.", "A charge of 0 came out stable in r²SCAN, and here its energy is only an estimate, so the level that skips it may be false.", "This Li has no valence electron left to give once the defect's charge is −1, so at +1 the further holes are on the host's atoms."], "on DD-RSH-CAM": ["Our DFT code then relaxed the perfect cell and three of the defect's structures in DD-RSH-CAM, on the same lattice but without dispersion forces. The perfect cell's atoms hardly moved. The valence-band top and the gap of 2.10 eV are DD-RSH-CAM's by our DFT code for the crystal's own cell, whose atoms were relaxed likewise, but on a k-mesh and with its symmetry kept. That hardly changed the gap. DD-RSH-CAM's share of exact exchange falls from 100% at short range to 16% at long range, which is the inverse of the crystal's electronic permittivity, and is half way between at 0.4 Å.", "At each structure's end our DFT code searched for a lower electronic state, with the net spin free. The atoms were held in that search, so it can miss a state that is lower only once they have moved. For the states that count it found none more than 0.03 eV lower.", "With r²SCAN+rVV10, VASP also relaxed the states that are stable or nearly so in a larger supercell, of 96 atoms whose images lie 14.1 Å apart, and corrected them likewise. That changed their energies by +0.07 eV at +1 and −0.01 eV at −1. In that cell they and the perfect crystal were last relaxed with four k-points in place of one, which by itself changed their energies by up to 0.01 eV. DD-RSH-CAM wasn't run in that cell, and its energies at those charges are given the same changes. Any other charge takes the change of the nearest one that was repeated.", "As the Fermi level rises through the gap, the defect's charge goes from +1 to −1. (+1/−1) lies 0.38 eV above the valence-band top and 1.72 eV below the conduction-band bottom. It takes more than one electron at once (negative U), and there the charge 0 lies 0.29 eV higher by a hydrogen-like estimate.", "Counting from the valence-band top, the study from r²SCAN+rVV10's energies, in HSE06's gap of 1.6 eV, has (0/−1) shallow, about 0.095 eV from the valence-band top by a hydrogen-like model.", "At a charge of −1, it has 4 Se at 2.53 Å, where Cd had 4 Se at 2.64 Å. At a charge of +1, it has 4 Se at 2.40 to 2.55 Å, where Cd had 4 Se at 2.64 Å, and lies 0.5 Å off the site, and 2 Se atoms have moved 1.0 Å off their sites, and two Se have formed a bond of 2.37 Å.", "In DD-RSH-CAM some of the charge is in a band at a charge of 0, so that state is left out.", "The defect's own relaxation in DD-RSH-CAM gained 0.01 eV at +1 and 0.01 eV at −1.", "A charge of 0 came out stable in r²SCAN, and here its energy is only an estimate, so the level that skips it may be false.", "This Li has no valence electron left to give once the defect's charge is −1, so at +1 the further holes are on the host's atoms."]}, "run_times": ["HSE06 single point, with a search for lower states, in our DFT code (48 atoms): 189 s on 8 vCPUs (AMD EPYC).", "HSE06 relaxation, with a search for lower states, in our DFT code, 4 runs (48 atoms): 92 to 744 s each on 8 vCPUs (AMD EPYC, Intel Xeon).", "HSE06 band edges of the host in our DFT code (4 atoms): 6 s on 16 vCPUs (AMD EPYC).", "HSE06 relaxation of the host's own cell in our DFT code (4 atoms): 55 s on 8 vCPUs (Intel Xeon).", "DD-RSH-CAM single point, with a search for lower states, in our DFT code (48 atoms): 236 s on 8 vCPUs (AMD EPYC).", "DD-RSH-CAM relaxation, with a search for lower states, in our DFT code, 4 runs (48 atoms): 107 to 719 s each on 8 vCPUs (AMD EPYC, Intel Xeon).", "DD-RSH-CAM band edges of the host in our DFT code (4 atoms): 9 s on 16 vCPUs (AMD EPYC).", "DD-RSH-CAM relaxation of the host's own cell in our DFT code (4 atoms): 51 s on 8 vCPUs (Intel Xeon).", "HSE06 single point of a reference in our DFT code, 2 runs (1 to 2 atoms): 7 to 17 s each on 8 vCPUs (AMD EPYC).", "r²SCAN+rVV10 single point, with a search for lower states, in our DFT code, 2 runs (48 atoms): 43 to 82 s each on 8 vCPUs (AMD EPYC, Intel Xeon).", "r²SCAN+rVV10 single point of a reference in our DFT code, 2 runs (1 to 2 atoms): 4 to 7 s each on 8 vCPUs (AMD EPYC, Intel Xeon)."]}